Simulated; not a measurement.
{"series": "The antiphase boundary on (1 1 0) in zinc-blende GaAs, by normal strain", "what_changes": "the normal strain", "about": "These values are gathered from the members' own records, and the series may have further members that aren't given here. A pair of members is compared in the methods that have both. The methods disagree on it if two put it in opposite orders, each by more than any stated margin, and it's otherwise too close to tell if one is within that margin. Signs are counted likewise. A percentage is null where the mean size is within the margin. Agreement between methods doesn't show that they're right.", "quantities": [{"quantity": "the fault's energy, in mJ/m²", "methods_and_checks": [{"for": ["−3% of normal strain", "+3% of normal strain"], "about": "r²SCAN relaxed a member in the DFT code, with plane waves and PAW, and any other functional is a single point on that structure, scaled to its own volume but for HSE06 and TASK. The strain lies along the normal, with the plane's lattice held, and the crystal free to shear. Every functional's energy is at r²SCAN's constant normal stress, and counts the work done against that, which is most of the strain's effect, so their agreement on it says little. Boundaries of this sort haven't been checked against measurements. The effect of strain or of carriers hasn't been checked against measurements."}, {"for": ["none"], "about": "r²SCAN relaxed a member in the DFT code, with plane waves and PAW, and any other functional is a single point on that structure, scaled to its own volume but for HSE06 and TASK. Boundaries of this sort haven't been checked against measurements."}], "members": [{"member": "−3% of normal strain", "r2SCAN": 508.0, "HSE06": 517.0, "PBEsol": 439.0, "LDA": 450.0}, {"member": "none", "r2SCAN": 489.0, "HSE06": 498.0, "PBEsol": 421.0, "LDA": 432.0}, {"member": "+3% of normal strain", "r2SCAN": 470.0, "HSE06": 480.0, "PBEsol": 403.0, "LDA": 415.0}], "agreement": {"margin": 2.0, "all methods": {"on_each_member's_sign": {"agree": 3, "disagree": 0}, "on_each_pair's_order": {"agree": 3, "disagree": 0}}, "HSE06 against r2SCAN": {"on_each_member's_sign": {"agree": 3, "disagree": 0}, "on_each_pair's_order": {"agree": 3, "disagree": 0}, "mean_difference": 9.33, "mean_absolute_difference_as_percent_of_the_mean_size": 1.9, "mean_absolute_difference_in_changes_between_members_as_percent_of_their_mean_size": 2.6}, "PBEsol against r2SCAN": {"on_each_member's_sign": {"agree": 3, "disagree": 0}, "on_each_pair's_order": {"agree": 3, "disagree": 0}, "mean_difference": -68.0, "mean_absolute_difference_as_percent_of_the_mean_size": 13.9, "mean_absolute_difference_in_changes_between_members_as_percent_of_their_mean_size": 5.3}, "LDA against r2SCAN": {"on_each_member's_sign": {"agree": 3, "disagree": 0}, "on_each_pair's_order": {"agree": 3, "disagree": 0}, "mean_difference": -56.7, "mean_absolute_difference_as_percent_of_the_mean_size": 11.6, "mean_absolute_difference_in_changes_between_members_as_percent_of_their_mean_size": 7.9}}}, {"quantity": "the narrowing of the gap in the repeated cell, in eV", "methods_and_checks": [{"for": ["−3% of normal strain", "+3% of normal strain"], "about": "Repeating the fault confines an edge that it doesn't bind, which lessens a narrowing or makes it negative. A lone fault has no such part. r²SCAN relaxed a member in the DFT code, with plane waves and PAW, and any other functional is a single point on that structure, scaled to its own volume but for HSE06 and TASK. Against 12 measured falls of an exciton's energy at stacking faults, HSE06's narrowing had a median error of 23% (0.03 eV). It was within 15% for six of seven faults in 4H-SiC and 78% too large for the (4,1) fault, and 31 to 52% too small in GaN, ZnO and GaAs. Other boundaries' levels weren't checked. Cells half as long again moved five narrowings by 0.02 eV (14%) on average, and more than doubled 3C-SiC's, which is polar. The effect of strain or of carriers hasn't been checked against measurements."}, {"for": ["none"], "about": "Repeating the fault confines an edge that it doesn't bind, which lessens a narrowing or makes it negative. A lone fault has no such part. r²SCAN relaxed a member in the DFT code, with plane waves and PAW, and any other functional is a single point on that structure, scaled to its own volume but for HSE06 and TASK. Against 12 measured falls of an exciton's energy at stacking faults, HSE06's narrowing had a median error of 23% (0.03 eV). It was within 15% for six of seven faults in 4H-SiC and 78% too large for the (4,1) fault, and 31 to 52% too small in GaN, ZnO and GaAs. Other boundaries' levels weren't checked. Cells half as long again moved five narrowings by 0.02 eV (14%) on average, and more than doubled 3C-SiC's, which is polar."}], "members": [{"member": "−3% of normal strain", "HSE06": 0.282, "r2SCAN": 0.251, "TASK": 0.406}, {"member": "none", "HSE06": 0.347, "r2SCAN": 0.331, "TASK": 0.435}, {"member": "+3% of normal strain", "HSE06": 0.242, "r2SCAN": 0.225, "TASK": 0.331}], "agreement": {"margin": 0.01, "all methods": {"on_each_member's_sign": {"agree": 3, "disagree": 0}, "on_each_pair's_order": {"agree": 3, "disagree": 0}}, "r2SCAN against HSE06": {"on_each_member's_sign": {"agree": 3, "disagree": 0}, "on_each_pair's_order": {"agree": 3, "disagree": 0}, "mean_difference": -0.0213, "mean_absolute_difference_as_percent_of_the_mean_size": 7.3, "mean_absolute_difference_in_changes_between_members_as_percent_of_their_mean_size": 14.3}, "TASK against HSE06": {"on_each_member's_sign": {"agree": 3, "disagree": 0}, "on_each_pair's_order": {"agree": 3, "disagree": 0}, "mean_difference": 0.1, "mean_absolute_difference_as_percent_of_the_mean_size": 34.6, "mean_absolute_difference_in_changes_between_members_as_percent_of_their_mean_size": 34.3}}}]}